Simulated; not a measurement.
{"formula": "YFe(AsO4)2", "space_group": "I-4m2", "property": "electronic permittivity and Born charges", "method": {"name": "HSE06 perturbation theory, with the ions held, on the structure from r²SCAN+U (U = 2.5 eV on Fe), in its magnetic order and averaged over that order's domains", "program": "dft", "known_error": "In our tests of HSE06 on 15 magnetic insulators, beside four in which it gave no value or didn't finish, the electronic permittivity was typically 6% from the measured one, and no crystal's mean error was much over 10%, except in two compounds of Eu, whose values were 20 and 51% too high."}, "notes": ["The indices and the reflectance, at normal incidence, hold well below the gap and above the vibrations, and the polarisability is by Clausius and Mossotti's relation. A single permittivity is a mean over directions, and the single index and the reflectance follow from the mean electronic permittivity. The principal indices are listed lowest first, and the birefringence is their spread.", "Tensors have x along a and y in the plane of a and b, and a Born tensor is that of the atom at its site's listed position, with a row for each direction of the field. An element's sites are numbered in the structure's order.", "The structure's stability wasn't tested in HSE06.", "The remaining notes are on the crystal's structure and ground state.", "In our tests on oxides, the gap in r²SCAN with a U missed measured ones by 0.5 eV on average, and was about as often too wide as too narrow.", "r²SCAN+U can choose the wrong magnetic order, or give one to a crystal that really has none."], "values": {"electronic_permittivity": 3.99, "refractive_index": 2.0, "principal_refractive_indices": [1.928, 1.928, 2.129], "birefringence": 0.202, "reflectance_below_the_gap": 0.111, "electronic_polarisability_Å3_per_formula_unit": 17.2, "electronic_permittivity_tensor": [[3.72, 0, 0], [0, 3.72, 0], [0, 0, 4.53]], "born_charges_e": [{"site": "Y", "mean": 3.96, "tensor": [[4.07, 0, 0], [0, 4.07, 0], [0, 0, 3.73]]}, {"site": "Fe", "mean": 4.36, "tensor": [[4.21, 0, 0], [0, 4.21, 0], [0, 0, 4.68]]}, {"site": "As1", "mean": 4.01, "tensor": [[3.78, 0, 0], [0, 3.78, 0], [0, 0, 4.47]]}, {"site": "As2", "mean": 3.73, "tensor": [[3.02, 0, 0], [0, 3.02, 0], [0, 0, 5.15]]}, {"site": "O1", "mean": -2.05, "tensor": [[-2.94, 0, -0.69], [0, -1.11, 0], [-0.45, 0, -2.11]]}, {"site": "O2", "mean": -1.96, "tensor": [[-2.43, 0, -0.35], [0, -1.06, 0], [-0.3, 0, -2.4]]}]}, "structure": {"cell": {"a": 6.857, "c": 6.149}, "sites": [["Y", "2a", 0, 0, 0], ["Fe", "2c", 0, 0.5, 0.25], ["As", "2b", 0, 0, 0.5], ["As", "2d", 0, 0.5, 0.75], ["O", "8i", 0.1902, 0, 0.6765], ["O", "8i", 0.3214, 0, 0.0631]], "relaxed_in": "r²SCAN+U (U = 2.5 eV on Fe)", "starting_structure": "a calculated one from the Alexandria database"}, "ground_state": {"method": "r²SCAN+U", "program": "dft", "energy_above_hull_meV_per_atom": 95, "magnetic_order": "antiferromagnetic"}, "run_times": {"this_property": ["HSE06 single point (24 atoms, 18 k-points, spin-polarised): 45 s on 16 vCPUs (Intel Xeon).", "HSE06 DFPT permittivity and Born charges with their ground state (24 atoms, 18 k-points, further k-points of its own for the field's response, spin-polarised): 5.0 min on 32 vCPUs (Intel Xeon).", "Together these used 2.9 vCPU-hours."]}}